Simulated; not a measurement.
{"formula": "SrCeO3", "space_group": "Pnma", "property": "shifts of the vibrations at Γ with pressure", "method": {"name": "harmonic modes at Γ, from force constants by perturbation theory in r²SCAN, in cells with 2% less and more volume, with the shape and atoms relaxed", "program": "The DFT code, with our own scripts for the modes and their slopes", "known_error": "In our tests on 14 insulators without moments, half of 62 measured slopes, all under 10 cm⁻¹ per GPa, were met within 0.4, and nine in ten within 1.1."}, "notes": ["A Grüneisen parameter is −d ln ν/d ln V, and a slope is that times the frequency over the bulk modulus, both at zero pressure and 0 K.", "In our tests, two codes' Grüneisen parameters differed by up to 0.15 for lines above 170 cm⁻¹, and mostly by up to 0.4 for those from 90 to 150, and none under 90 was compared. For a line near 90 cm⁻¹ that pressure softens fast, they were −5.9 and −4.4.", "Polar modes are taken at their transverse frequencies.", "The remaining notes are on the crystal's structure and ground state.", "The gap in r²SCAN is typically 20 to 30% too narrow, by our tests."], "caution": "The crystal's structure or ground state is in some doubt; see the notes after the results.", "structure": {"cell": {"a": 6.172, "b": 8.599, "c": 6.008}, "sites": [["Sr", "4c", 0.0479, 0.25, 0.4864], ["Ce", "4a", 0, 0, 0], ["O", "4c", 0.4542, 0.25, 0.6083], ["O", "8d", 0.2015, 0.5585, 0.7009]], "relaxed_in": "r²SCAN", "starting_structure": "a calculated one from the Materials Project"}, "values": {"highest_mode_slope_cm-1_per_GPa": 5.6, "highest_mode_gruneisen_parameter": 1.04, "least_gruneisen_parameter_of_modes_from_50_cm-1": -0.6, "modes": [{"frequency_cm-1": 73, "symmetry": "B2u", "allowed_in": "infrared", "gruneisen_parameter": 2.3, "slope_cm-1_per_GPa": 1.4, "kinetic_energy_and_motion": "O 46%, Ce 38%, Sr 16%"}, {"frequency_cm-1": 77, "symmetry": "Au", "allowed_in": "neither Raman nor infrared", "gruneisen_parameter": -0.1, "slope_cm-1_per_GPa": -0.1, "kinetic_energy_and_motion": "Ce 47%, Sr 27%, O 25%"}, {"frequency_cm-1": 88, "symmetry": "B3u", "allowed_in": "infrared", "gruneisen_parameter": 1.1, "slope_cm-1_per_GPa": 0.8, "kinetic_energy_and_motion": "Sr 62%, Ce 29%"}, {"frequency_cm-1": 94, "symmetry": "B1u", "allowed_in": "infrared", "gruneisen_parameter": 1.6, "slope_cm-1_per_GPa": 1.2, "kinetic_energy_and_motion": "Sr 68%, Ce 26%"}, {"frequency_cm-1": 100, "symmetry": "Ag", "allowed_in": "Raman", "gruneisen_parameter": 3.4, "slope_cm-1_per_GPa": 2.7, "kinetic_energy_and_motion": "Sr 50%, O 50%"}, {"frequency_cm-1": 101, "symmetry": "B3g", "allowed_in": "Raman", "gruneisen_parameter": 3.2, "slope_cm-1_per_GPa": 2.7, "kinetic_energy_and_motion": "Sr 82%, O 18%"}, {"frequency_cm-1": 109, "symmetry": "B1g", "allowed_in": "Raman", "gruneisen_parameter": 1.2, "slope_cm-1_per_GPa": 1.1, "kinetic_energy_and_motion": "O 51%, Sr 49%"}, {"frequency_cm-1": 111, "symmetry": "Au", "allowed_in": "neither Raman nor infrared", "gruneisen_parameter": 0.5, "slope_cm-1_per_GPa": 0.4, "kinetic_energy_and_motion": "Ce 77%, Sr 20%"}, {"frequency_cm-1": 114, "symmetry": "B2u", "allowed_in": "infrared", "gruneisen_parameter": 1.2, "slope_cm-1_per_GPa": 1.1, "kinetic_energy_and_motion": "Ce 58%, Sr 31%"}, {"frequency_cm-1": 116, "symmetry": "Ag", "allowed_in": "Raman", "gruneisen_parameter": 1.8, "slope_cm-1_per_GPa": 1.7, "kinetic_energy_and_motion": "Sr 94%"}, {"frequency_cm-1": 120, "symmetry": "B2g", "allowed_in": "Raman", "gruneisen_parameter": 1.8, "slope_cm-1_per_GPa": 1.7, "kinetic_energy_and_motion": "Sr 98%"}, {"frequency_cm-1": 120, "symmetry": "Au", "allowed_in": "neither Raman nor infrared", "gruneisen_parameter": 1.3, "slope_cm-1_per_GPa": 1.2, "kinetic_energy_and_motion": "Sr 50%, Ce 45%"}, {"frequency_cm-1": 134, "symmetry": "B1u", "allowed_in": "infrared", "gruneisen_parameter": 2.1, "slope_cm-1_per_GPa": 2.3, "kinetic_energy_and_motion": "Sr 48%, O 32%, Ce 21%"}, {"frequency_cm-1": 140, "symmetry": "B2g", "allowed_in": "Raman", "gruneisen_parameter": 2.8, "slope_cm-1_per_GPa": 3.2, "kinetic_energy_and_motion": "Sr 92%"}, {"frequency_cm-1": 142, "symmetry": "B3u", "allowed_in": "infrared", "gruneisen_parameter": 2.2, "slope_cm-1_per_GPa": 2.5, "kinetic_energy_and_motion": "Sr 41%, Ce 32%, O 27%"}, {"frequency_cm-1": 156, "symmetry": "B3u", "allowed_in": "infrared", "gruneisen_parameter": 1.4, "slope_cm-1_per_GPa": 1.8, "kinetic_energy_and_motion": "Ce 61%, Sr 24%, O 15%"}, {"frequency_cm-1": 156, "symmetry": "B1g", "allowed_in": "Raman", "gruneisen_parameter": 1.1, "slope_cm-1_per_GPa": 1.4, "kinetic_energy_and_motion": "O 55%, Sr 45%"}, {"frequency_cm-1": 163, "symmetry": "Au", "allowed_in": "neither Raman nor infrared", "gruneisen_parameter": -0.6, "slope_cm-1_per_GPa": -0.8, "kinetic_energy_and_motion": "O 80%, Ce 19%"}, {"frequency_cm-1": 178, "symmetry": "B2u", "allowed_in": "infrared", "gruneisen_parameter": 0.53, "slope_cm-1_per_GPa": 0.8, "kinetic_energy_and_motion": "Ce 65%, O 30%"}, {"frequency_cm-1": 183, "symmetry": "Ag", "allowed_in": "Raman", "gruneisen_parameter": 1.98, "slope_cm-1_per_GPa": 3.0, "kinetic_energy_and_motion": "Sr 53%, O 47%"}, {"frequency_cm-1": 183, "symmetry": "B1u", "allowed_in": "infrared", "gruneisen_parameter": 0.93, "slope_cm-1_per_GPa": 1.4, "kinetic_energy_and_motion": "Ce 77%, O 21%"}, {"frequency_cm-1": 195, "symmetry": "B3u", "allowed_in": "infrared", "gruneisen_parameter": 0.84, "slope_cm-1_per_GPa": 1.3, "kinetic_energy_and_motion": "O 74%, Ce 16%"}, {"frequency_cm-1": 195, "symmetry": "Au", "allowed_in": "neither Raman nor infrared", "gruneisen_parameter": 0.84, "slope_cm-1_per_GPa": 1.3, "kinetic_energy_and_motion": "Ce 82%, O 18%"}, {"frequency_cm-1": 199, "symmetry": "B2g", "allowed_in": "Raman", "gruneisen_parameter": 1.66, "slope_cm-1_per_GPa": 2.7, "kinetic_energy_and_motion": "O 94%"}, {"frequency_cm-1": 203, "symmetry": "B1u", "allowed_in": "infrared", "gruneisen_parameter": 1.33, "slope_cm-1_per_GPa": 2.2, "kinetic_energy_and_motion": "Ce 40%, O 33%, Sr 27%"}, {"frequency_cm-1": 213, "symmetry": "B2u", "allowed_in": "infrared", "gruneisen_parameter": 0.7, "slope_cm-1_per_GPa": 1.2, "kinetic_energy_and_motion": "Ce 61%, O 24%"}, {"frequency_cm-1": 214, "symmetry": "B1u", "allowed_in": "infrared", "gruneisen_parameter": 0.94, "slope_cm-1_per_GPa": 1.6, "kinetic_energy_and_motion": "O 53%, Ce 33%"}, {"frequency_cm-1": 225, "symmetry": "B3g", "allowed_in": "Raman", "gruneisen_parameter": 0.44, "slope_cm-1_per_GPa": 0.8, "kinetic_energy_and_motion": "O 82%, Sr 18%"}, {"frequency_cm-1": 227, "symmetry": "B3u", "allowed_in": "infrared", "gruneisen_parameter": 1.57, "slope_cm-1_per_GPa": 2.9, "kinetic_energy_and_motion": "O 43%, Ce 37%, Sr 20%"}, {"frequency_cm-1": 236, "symmetry": "Ag", "allowed_in": "Raman", "gruneisen_parameter": 1.29, "slope_cm-1_per_GPa": 2.5, "kinetic_energy_and_motion": "O 99%"}, {"frequency_cm-1": 243, "symmetry": "B3u", "allowed_in": "infrared", "gruneisen_parameter": 1.79, "slope_cm-1_per_GPa": 3.5, "kinetic_energy_and_motion": "O 58%, Ce 33%"}, {"frequency_cm-1": 268, "symmetry": "B1g", "allowed_in": "Raman", "gruneisen_parameter": 2.15, "slope_cm-1_per_GPa": 4.7, "kinetic_energy_and_motion": "O 96%"}, {"frequency_cm-1": 276, "symmetry": "B2g", "allowed_in": "Raman", "gruneisen_parameter": 1.3, "slope_cm-1_per_GPa": 2.9, "kinetic_energy_and_motion": "O 97%"}, {"frequency_cm-1": 285, "symmetry": "Au", "allowed_in": "neither Raman nor infrared", "gruneisen_parameter": 2.06, "slope_cm-1_per_GPa": 4.8, "kinetic_energy_and_motion": "O 74%, Ce 24%"}, {"frequency_cm-1": 290, "symmetry": "B1u", "allowed_in": "infrared", "gruneisen_parameter": 1.36, "slope_cm-1_per_GPa": 3.2, "kinetic_energy_and_motion": "O 66%, Ce 29%"}, {"frequency_cm-1": 292, "symmetry": "B2u", "allowed_in": "infrared", "gruneisen_parameter": 2.34, "slope_cm-1_per_GPa": 5.6, "kinetic_energy_and_motion": "O 76%, Ce 23%; stretches Ce–O"}, {"frequency_cm-1": 313, "symmetry": "Ag", "allowed_in": "Raman", "gruneisen_parameter": 2.29, "slope_cm-1_per_GPa": 5.8, "kinetic_energy_and_motion": "O 98%"}, {"frequency_cm-1": 315, "symmetry": "B3g", "allowed_in": "Raman", "gruneisen_parameter": 2.73, "slope_cm-1_per_GPa": 7.0, "kinetic_energy_and_motion": "O 100%; stretches Ce–O"}, {"frequency_cm-1": 316, "symmetry": "B1u", "allowed_in": "infrared", "gruneisen_parameter": 1.32, "slope_cm-1_per_GPa": 3.4, "kinetic_energy_and_motion": "O 75%, Ce 22%"}, {"frequency_cm-1": 323, "symmetry": "Ag", "allowed_in": "Raman", "gruneisen_parameter": 2.04, "slope_cm-1_per_GPa": 5.4, "kinetic_energy_and_motion": "O 100%; stretches Ce–O"}, {"frequency_cm-1": 324, "symmetry": "B1g", "allowed_in": "Raman", "gruneisen_parameter": 2.51, "slope_cm-1_per_GPa": 6.6, "kinetic_energy_and_motion": "O 100%; stretches Ce–O"}, {"frequency_cm-1": 329, "symmetry": "B3u", "allowed_in": "infrared", "gruneisen_parameter": 1.28, "slope_cm-1_per_GPa": 3.4, "kinetic_energy_and_motion": "O 78%, Ce 20%"}, {"frequency_cm-1": 335, "symmetry": "B1u", "allowed_in": "infrared", "gruneisen_parameter": 1.8, "slope_cm-1_per_GPa": 4.9, "kinetic_energy_and_motion": "O 98%"}, {"frequency_cm-1": 340, "symmetry": "Au", "allowed_in": "neither Raman nor infrared", "gruneisen_parameter": 2.78, "slope_cm-1_per_GPa": 7.7, "kinetic_energy_and_motion": "O 96%; stretches Ce–O"}, {"frequency_cm-1": 342, "symmetry": "B2g", "allowed_in": "Raman", "gruneisen_parameter": 1.03, "slope_cm-1_per_GPa": 2.9, "kinetic_energy_and_motion": "O 99%"}, {"frequency_cm-1": 347, "symmetry": "B3g", "allowed_in": "Raman", "gruneisen_parameter": 1.19, "slope_cm-1_per_GPa": 3.4, "kinetic_energy_and_motion": "O 100%"}, {"frequency_cm-1": 354, "symmetry": "B2u", "allowed_in": "infrared", "gruneisen_parameter": 2.11, "slope_cm-1_per_GPa": 6.1, "kinetic_energy_and_motion": "O 98%; stretches Ce–O"}, {"frequency_cm-1": 363, "symmetry": "Ag", "allowed_in": "Raman", "gruneisen_parameter": 1.29, "slope_cm-1_per_GPa": 3.8, "kinetic_energy_and_motion": "O 100%"}, {"frequency_cm-1": 363, "symmetry": "B2u", "allowed_in": "infrared", "gruneisen_parameter": 2.19, "slope_cm-1_per_GPa": 6.5, "kinetic_energy_and_motion": "O 98%; stretches Ce–O"}, {"frequency_cm-1": 367, "symmetry": "B3u", "allowed_in": "infrared", "gruneisen_parameter": 1.92, "slope_cm-1_per_GPa": 5.7, "kinetic_energy_and_motion": "O 97%; stretches Ce–O"}, {"frequency_cm-1": 373, "symmetry": "Au", "allowed_in": "neither Raman nor infrared", "gruneisen_parameter": 2.04, "slope_cm-1_per_GPa": 6.2, "kinetic_energy_and_motion": "O 98%; stretches Ce–O"}, {"frequency_cm-1": 390, "symmetry": "B1u", "allowed_in": "infrared", "gruneisen_parameter": 1.73, "slope_cm-1_per_GPa": 5.5, "kinetic_energy_and_motion": "O 98%; stretches Ce–O"}, {"frequency_cm-1": 398, "symmetry": "B2g", "allowed_in": "Raman", "gruneisen_parameter": 1.2, "slope_cm-1_per_GPa": 3.9, "kinetic_energy_and_motion": "O 100%"}, {"frequency_cm-1": 408, "symmetry": "B3u", "allowed_in": "infrared", "gruneisen_parameter": 1.13, "slope_cm-1_per_GPa": 3.8, "kinetic_energy_and_motion": "O 81%, Ce 18%"}, {"frequency_cm-1": 585, "symmetry": "B1g", "allowed_in": "Raman", "gruneisen_parameter": 1.22, "slope_cm-1_per_GPa": 5.8, "kinetic_energy_and_motion": "O 98%; stretches Ce–O"}, {"frequency_cm-1": 638, "symmetry": "B2g", "allowed_in": "Raman", "gruneisen_parameter": 1.0, "slope_cm-1_per_GPa": 5.2, "kinetic_energy_and_motion": "O 100%; stretches Ce–O"}, {"frequency_cm-1": 656, "symmetry": "B3g", "allowed_in": "Raman", "gruneisen_parameter": 1.04, "slope_cm-1_per_GPa": 5.6, "kinetic_energy_and_motion": "O 100%; stretches Ce–O"}], "bulk_modulus_GPa": 123, "percent_change_of_axes_for_1_percent_of_volume": {"a": 0.29, "b": 0.38, "c": 0.32}}, "measured": ["Measured: bulk modulus 110.1 GPa (orthorhombic perovskite (Pbnm), powder, equation of state)."], "ground_state": {"method": "r²SCAN", "program": "dft", "energy_above_hull_meV_per_atom": 21, "magnetic_order": "none"}, "notes_on_the_results": {"notes": ["A separate calculation of its harmonic spectrum, by frozen waves, found no imaginary mode at its own wavevectors.", "The remaining notes are on the crystal's structure and ground state.", "Learned potentials relaxed some other structures of this formula and put them higher, and DFT didn't calculate them, so one may still be lower."]}, "run_times": {"this_property": ["r²SCAN relaxation in a fixed cell, 6 runs (20 atoms, 108 k-points): from 26 s (1 step) to 63 s (6 steps) on 16 vCPUs (AMD EPYC), summing to 4.9 min.", "r²SCAN DFPT Γ-point phonons with their ground state, 3 runs (20 atoms, 72 k-points): 6.8 to 11 min each on 16 vCPUs, summing to 28 min.", "Together these used 8.7 vCPU-hours."]}}